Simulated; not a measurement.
{"formula": "Bi2MgO6", "space_group": "P4_2/mnm", "property": "surface energy and band edges", "of": {"face": "(1 0 0)", "termination": "3 O, with Bi2Mg at 0.94 Å beneath it as cut"}, "method": {"name": "r²SCAN on a slab, with HSE06 for the band edges that are marked so", "program": "dft", "known_error": "In our tests on ten faces, ionisation energies were on average 0.4 eV off in HSE06 and 0.8 in r²SCAN, and up to 1.1 and 1.7 too low (MgO), and seven faces' affinities 0.3 and 0.4 eV off on average, and up to 0.9 and 1.2; the surface energy is untested."}, "notes": ["The cut breaks 8.5 Bi–O (2.11 Å) and 4.2 Mg–O (2.08 Å) bonds per nm², for the two new faces together.", "The slab is bare and stoichiometric. A learned potential (PET-OMat) chose its cut and starting positions, from which r²SCAN relaxed it, with its middle held. A reconstruction may have been missed.", "The remaining notes are on the crystal's structure and ground state.", "The ground state's two gaps alone don't show whether spin–orbit coupling has inverted the bands."], "caution": "Some of these results are doubtful; see the notes after them.", "structure": {"cell": {"a": 4.843, "c": 9.762}, "sites": [["Bi", "4e", 0, 0, 0.333], ["Mg", "2a", 0, 0, 0], ["O", "4f", 0.3035, 0.3035, 0], ["O", "8j", 0.3075, 0.3075, 0.3344]], "relaxed_in": "r²SCAN", "starting_structure": "a calculated one from the Materials Project", "slab": {"atoms": 90, "thickness_A": 24.2, "surface_cell": {"a": 4.84, "b": 9.76, "gamma": 90.0}}}, "values": {"surface_energy_J_per_m2": 1.15, "ionisation_energy_eV": 8.07, "electron_affinity_eV": 7.97, "ionisation_energy_hse06_eV": 9.03, "electron_affinity_hse06_eV": 7.99, "gap_at_face_eV": 0.1, "tensile_surface_stress_averaged_over_directions_N_per_m": 1.1, "outer_atoms_move_out_from_slab_middle_A": {"O": 0.13}}, "ground_state": {"method": "r²SCAN", "program": "dft", "energy_above_hull_meV_per_atom": 14, "magnetic_order": "none"}, "notes_on_the_results": {"notes": ["The values leave out spin–orbit coupling, which takes the crystal's gap from 0.10 to 0.14 eV, and can move both band edges. If it inverts the bands, the real face may have states that cross the gap.", "The remaining notes are on the crystal's structure and ground state.", "In r²SCAN, a gap as narrow as this crystal's is often half the real one, or less."]}, "run_times": {"this_property": ["The learned potential PET-OMat, first guess at the structure, which DFT may not use (18 atoms): 12 s on 4 vCPUs (Intel Xeon).", "The learned potential PET-OMat, screening and relaxations of candidate slabs, 3 runs (at most 128 atoms): from 91 s (1 face) to 5.6 min (13 faces) on 16 vCPUs, summing to 9.4 min.", "r²SCAN relaxation in a fixed cell, 7 runs (cell with vacuum): from 2.0 min (54 atoms, 12 k-points, 5 steps) to 2.9 h (144 atoms, 16 k-points, 9 steps) on 16 vCPUs, summing to 4.4 h.", "r²SCAN single point, 8 runs: from 19 s (54 atoms, 15 k-points, cell with vacuum) to 71 min (144 atoms, 36 k-points, cell with vacuum) on 16 vCPUs (AMD EPYC), summing to 85 min.", "r²SCAN single point, 4 runs: from 12 s (18 atoms, 150 k-points) to 2.2 min (54 atoms, 8 k-points, cell with vacuum) on 4 vCPUs (AMD EPYC), summing to 3.6 min.", "HSE06 single point, 3 runs: from 22 s (18 atoms, 64 k-points) to 18 min (54 atoms, 8 k-points, cell with vacuum) on 16 vCPUs (AMD EPYC), summing to 28 min.", "HSE06 single point (90 atoms, 5 k-points, cell with vacuum): 4.4 h on 32 vCPUs (Intel Xeon).", "r²SCAN single point with band energies, 2 runs (18 atoms, bands at 1 k-point): 9 s (64 k-points) and 12 s (72 k-points) on 4 vCPUs (AMD EPYC).", "r²SCAN single point with band energies, 2 runs (90 atoms, cell with vacuum): 2.8 min (15 k-points, bands at 14 k-points) and 5.9 min (18 k-points, bands at 18 k-points) on 16 vCPUs (AMD EPYC).", "Together these used 246 vCPU-hours.", "These runs were for 3 cuts of its faces together."]}}